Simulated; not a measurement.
{"formula": "VPt2Au", "space_group": "P4/mmm", "property": "plasma frequency and Fermi velocity", "method": {"name": "r²SCAN", "program": "The DFT code and BoltzTraP2 26.3.1", "known_error": "In our tests on 28 metals, its plasma frequencies missed the measured ones by 13% in the median and were mostly too high, most of all in the magnets Fe and FeSn, at 1.7 and 2.6 times the measured."}, "notes": ["BoltzTraP2 interpolated the bands from 5351 irreducible k-points. The sums over the Fermi surface are at 300 K, without spin–orbit coupling, averaged over magnetic domains. The plasma frequency is Drude's, unscreened. All electrons are taken to have one mean free path λ, which isn't calculated. Correlations that make electrons heavier are left out.", "These are the figures of the magnetic order that is given, and can change much with that order.", "The remaining notes are on the crystal's structure and ground state.", "A non-collinear magnetic order, of which none was calculated, may be lower.", "r²SCAN can give a metal moments that are too large, or that the real one lacks, and can choose the wrong order."], "caution": "The crystal's structure or ground state is in some doubt; see the notes after the results.", "values": {"plasma_frequency_eV": 5.03, "rms_fermi_velocity_1e5_m_per_s": 4.55, "resistivity_times_mean_free_path_1e-16_ohm_m2": 9.89, "lowest_plasma_frequency_eV": 3.51, "highest_plasma_frequency_eV": 5.64, "resistivity_times_mean_free_path_along_best_axis_1e-16_ohm_m2": 8.1, "resistivity_times_mean_free_path_along_worst_axis_1e-16_ohm_m2": 17.7}, "structure": {"cell": {"a": 2.777, "c": 7.975}, "sites": [["V", "1a", 0, 0, 0], ["Pt", "2h", 0.5, 0.5, 0.2239], ["Au", "1b", 0, 0, 0.5]], "relaxed_in": "r²SCAN", "starting_structure": "a calculated one from the Alexandria database"}, "ground_state": {"method": "r²SCAN", "program": "dft", "energy_above_hull_meV_per_atom": 49, "magnetic_order": "antiferromagnetic"}, "notes_on_the_results": {"notes": ["The plasma frequency is 5.64 eV in the ab plane and 3.51 along c, with a root mean square of 5.03. On their own k-mesh, these sums have 0.72 states per eV and atom at the Fermi level.", "The resistivity times λ is 8.10 × 10⁻¹⁶ Ω m² in the ab plane and 17.7 along c, with a harmonic mean of 9.89.", "The remaining notes are on the crystal's structure and ground state.", "In its magnetic order, a distortion strains the crystal by up to 0.5% and shifts atoms by up to 0.03 Å, which is averaged out in the structure that is given."]}, "run_times": {"this_property": ["r²SCAN single point with band energies, 31 runs (16 atoms, 2,304 k-points, spin-polarised): from 4.0 min (bands at 335 k-points) to 6.5 min (bands at 334 k-points) on 16 vCPUs (AMD EPYC), summing to 2.5 h.", "BoltzTraP2, band interpolation and Boltzmann transport, 4 runs (16 atoms, 22 bands): from 7 s (112 irreducible k-points) to 30 s (1,842 irreducible k-points) on 4 vCPUs (AMD EPYC), summing to 62 s.", "BoltzTraP2, band interpolation and Boltzmann transport (16 atoms, 22 bands, 5,351 irreducible k-points): 1.9 min on 32 vCPUs (AMD EPYC).", "Together these used 40 vCPU-hours."]}}